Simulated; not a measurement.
{"property": "core-level binding energies and their shifts (XPS)", "surface": "bare amorphous Al₂O₃", "species": "WF6 (tungsten hexafluoride), adsorbed whole. Its W is bonded to 1 O of the surface; 2 of its F are each bonded to 1 Al of the surface.", "structure_from": "r²SCAN+rVV10 in our DFT code relaxed it, after a search with a learned potential. It's the lowest structure found in which the adsorbate stays whole, but the search also met a lower product of a reaction. In that functional it lies at -2.50 eV from the clean slab and the free adsorbate.", "series": ["Core levels after adsorption of WF6 on bare Al₂O₃, changing its form and face", "Core levels after adsorption of WF6 on amorphous Al₂O₃, changing how the surface is ended"], "slab": "The slab was cut from a glass that the learned potential PET-MAD-S 1.6 quenched from the melt, and that r²SCAN+rVV10 relaxed to zero stress. Its lower part is held, and carries three split water molecules. That potential placed the water, and annealed the slab, and r²SCAN+rVV10 then chose among several forms. Here its cell has 36 Al, 57 O, 6 H, W and 6 F in all, on 1.11 nm², which makes 0.90 of the added species per nm². This is one patch of 1.1 nm² of one glass, whose sites differ from each other and from other patches'.", "definition": "A binding energy is the energy that takes one electron out of that atom's core shell, with the other electrons relaxed and the nuclei held, as in the main line of an X-ray photoelectron spectrum (XPS). It counts from the clean face's vacuum level, with the substrate's own lines held where they are on the clean face, as spectra are aligned in practice. A measured spectrum counts from the sample's Fermi level, and so lies several eV lower, so it's the distances between the lines here, the substrate's included, that compare with one. A shift is this line less the other, so that a positive one is a higher binding energy. Its initial-state part is the change in the depth of the shell's Kohn–Sham level without a hole, and its final-state part is the rest, which is negative where the hole is better screened. Satellites, multiplets and vibrations are left out.", "method": "Plane-wave PAW DFT in VASP 6.6.1, in r²SCAN, HSE06 and PBEsol, all on that one structure, with a cutoff of 450 eV, real-space projectors, Gaussian smearing of 0.05 eV, the Γ point, and the Coulomb kernel cut off across the vacuum. The PAW files are Al_GW, O, H, W_sv_GW and F. Each energy is the difference of two self-consistent total energies, with and without the hole (ΔSCF). The hole is spherical and has no spin, and the rest of the core is frozen. The runs have no spin. The electron leaves the slab. Our own classical correction turns the thin slab, with a hole in every cell, into a thick solid with one hole. It treats the hole as a charge in a layered dielectric (after Komsa and Pasquarello, Phys. Rev. Lett. 110, 095505, 2013), whose permittivity is the slab's own answer to a field in r²SCAN. With a hole the bands' fillings are held, with few or no empty bands, so VASP's warnings of too few bands and of their order are expected. The energy is minimised until a step gains under 3 meV, or for at most 16 steps (twice, if those still gain over 30), in PBEsol from the ground state's orbitals, and then in each other functional from the last one's. That aims at the state which grows out of the ground state, though where the hole pulls an empty level down, electrons can drift into it. Charges are Bader's, from critic2, and count the hole's own. They're only a rough guide to a shift, since a hole makes its atom's basin swell, and the border between two atoms of one element moves easily. So a species' gain of Bader electrons overstates what the hole draws from the slab, most of all where its atom is bonded to the surface. A bond here is a distance within about 0.4 Å of the sum of two covalent radii.", "scale": "The calculation gives only differences, so each functional is made to match one measured line of each element, which no shift depends on: W 4f7/2 at 31.4 eV from the Fermi level in tungsten (as given by the X-Ray Data Booklet), with HSE06 made to match r²SCAN on a smaller cell of it; F 1s at 694.31 eV in HF gas (as given by Beach, 1985); O 1s at 539.9 eV in H2O gas (as given by Ozaki et al., 2016); Al 2p3/2 at 72.7 eV from the Fermi level in aluminium (as given by Preobrajenski et al., 2021), with HSE06 made to match r²SCAN on AlCl3 gas instead. ", "known_errors": "Our lab check was on OH, water and small molecules on oxides, half of them on TiO₂. r²SCAN missed 14 measured shifts between two lines of one element in one sample by 0.30 eV on average, or 11% of their mean size (HSE06 by 0.31 eV and PBEsol by 0.29 eV), and by 1.1 at most, and had the right sign in 14 of the 14 of 0.2 eV or more. It missed 4 distances between lines of unlike elements by 0.34 eV on average, or 0.16% (HSE06 by 0.26 eV and PBEsol by 0.53 eV), and by 0.5 at most. That met our own marks. It had no case like this one, with such a species on this sort of substrate, so these values' errors may be larger. A transition metal's own line in a compound is less sure: r²SCAN missed 6 measured shifts of Ti, Cr, Fe and Co between gases by 0.45 eV on average, or 18% (HSE06 by 0.30 eV). The scale of W and Al is set in a metallic crystal, and carries over to other materials less well. On such scales r²SCAN's binding energies of gases were off from measurements by -0.1 to +0.1 eV for Sn, -1.2 to -0.3 eV for Ti, -1.1 to -0.3 eV for Cr, +0.3 to +0.4 eV for Fe and +0.2 to +0.9 eV for Co (at most 0.3%), and no other element was tested. A distance between such a line and another element's has that error too, and shifts between like compounds should be surer. On the molecules by which we chose the PAW files, r²SCAN's shifts differed on average from those of all-electron PySCF, whose whole core relaxes, by 0.07 eV for W (1%; 4 molecules; 0.03 eV in the final-state part alone), 0.03 eV for F (3%; 8 molecules; 0.01 eV in the final-state part alone), 0.03 eV for O (2%; 8 molecules; 0.05 eV in the final-state part alone) and 0.15 eV for Al (6%; 6 molecules; 0.09 eV in the final-state part alone). In tests on a few insulators and semiconductors, a line moved by 0.03 eV on average and 0.16 at most with the holes twice as far apart, at the same coverage (21 holes, in PBEsol); by 0.03 eV on average and 0.10 at most with a thicker slab (9 holes, in PBEsol); by 0.01 eV on average and 0.08 at most with a finer k-mesh (15 holes, in PBEsol); by 0.03 eV on average and 0.13 at most with a cutoff of 600 eV and exact projectors (9 holes, in r²SCAN). Between our thin slabs of one compound, the distance of the substrate's own lines from each other varies by up to about 0.4 eV (0.7 in SrTiO₃). No shift of a surface species from a free molecule was checked against measurements, and such a one also has the error of the face's vacuum level. The lines are for this coverage, and include the field of the species in the other cells. In three PBEsol tests outside metals, a quarter of the coverage moved a line by 0.14 to 0.37 eV, or 14 to 27% of the species' change to the vacuum level. A line also depends on its structure: bonds 0.02 Å shorter moved one molecule's Hf 4f by 0.22 eV.", "doubts_on_the_structure": ["It counts as whole, but has 1 W–F bond stretched by over 18%, and so has gone part of the way to a reaction."], "substrate": {"about": "Its own lines are of a hole on one atom near the clean slab's middle, which is only 4 Å under its outermost atoms, moved by their initial-state shifts to the mean of that element's atoms there.", "binding_energy_eV": {"Al 2p3/2": {"r²SCAN": 80.01, "HSE06": 79.96, "PBEsol": 79.77}, "O 1s": {"r²SCAN": 536.87, "HSE06": 536.83, "PBEsol": 536.89}}, "standard_deviation_of_those_atoms'_levels_in_r²SCAN_eV": {"Al": 0.31, "O": 0.49}, "electronic_permittivity_in_the_slab's_middle_in_r²SCAN": 2.8, "change_of_the_vacuum_level_from_the_clean_face's_in_r²SCAN_eV": 0.36}, "lines": [{"line": "W 4f7/2", "atom": "W1", "which_is": "W in WF6, bonded to 6 F, and to O of the surface", "atoms_like_it_with_itself": 1, "bond_lengths_ang": {"F": [1.83, 1.84, 1.84, 1.85, 2.01, 2.19], "surface O": [1.92]}, "height_over_the_clean_face's_outermost_heavy_atom_ang": 1.9, "binding_energy_eV": {"r²SCAN": null, "HSE06": null, "PBEsol": null}}, {"line": "F 1s", "atom": "F2", "which_is": "F in WF6, bonded to W, and to Al of the surface", "atoms_like_it_with_itself": 2, "bond_lengths_ang": {"W": [2.19], "surface Al": [1.75]}, "height_over_the_clean_face's_outermost_heavy_atom_ang": 1.6, "binding_energy_eV": {"r²SCAN": 692.31, "HSE06": 692.3, "PBEsol": 692.23}, "shifts": [{"from": "free WF6's F bonded to W", "eV": {"r²SCAN": -1.08, "HSE06": -1.15, "PBEsol": -1.11}, "initial-state_part_in_r²SCAN_eV": -0.76, "final-state_part_in_r²SCAN_eV": -0.32}], "in_r²SCAN": {"bader_charge_without_and_with_the_hole_e": [-0.78, -0.02], "species'_gain_of_bader_electrons_with_the_hole": 0.12, "range_of_the_like_atoms'_initial-state_shifts_from_this_one_eV": [0.0, 0.08], "correction_for_the_hole's_images_already_included_eV": 3.04}}, {"line": "F 1s", "atom": "F3", "which_is": "F in WF6, bonded to W", "atoms_like_it_with_itself": 4, "bond_lengths_ang": {"W": [1.85]}, "height_over_the_clean_face's_outermost_heavy_atom_ang": 1.9, "doubt": "Its energy was slow to settle, probably as electrons drifted into a level that the hole pulls down. So every functional's value may include some or all of that transfer, and a measured line may be split, or lie higher. ", "binding_energy_eV": {"r²SCAN": 691.71, "HSE06": 691.77, "PBEsol": 691.64}, "shifts": [{"from": "free WF6's F bonded to W", "eV": {"r²SCAN": -1.69, "HSE06": -1.68, "PBEsol": -1.7}, "initial-state_part_in_r²SCAN_eV": -0.7, "final-state_part_in_r²SCAN_eV": -0.99}], "in_r²SCAN": {"bader_charge_without_and_with_the_hole_e": [-0.58, 0.06], "species'_gain_of_bader_electrons_with_the_hole": 0.18, "range_of_the_like_atoms'_initial-state_shifts_from_this_one_eV": [-0.19, 0.54], "correction_for_the_hole's_images_already_included_eV": 3.09}}, {"line": "O 1s", "atom": "O4", "which_is": "surface O bonded to 2 Al, and to W of the species", "atoms_like_it_with_itself": 1, "bond_lengths_ang": {"Al": [1.79, 1.96], "species W": [1.92]}, "height_over_the_clean_face's_outermost_heavy_atom_ang": 0.1, "binding_energy_eV": {"r²SCAN": 538.0, "HSE06": 538.07, "PBEsol": 538.0}, "shifts": [{"from": "the substrate's own line", "eV": {"r²SCAN": 1.12, "HSE06": 1.25, "PBEsol": 1.11}, "initial-state_part_in_r²SCAN_eV": 1.37, "final-state_part_in_r²SCAN_eV": -0.25}], "in_r²SCAN": {"bader_charge_without_and_with_the_hole_e": [-1.33, -0.81], "correction_for_the_hole's_images_already_included_eV": 2.97}}, {"line": "Al 2p3/2", "atom": "Al5", "which_is": "surface Al bonded to 3 O, and to F of the species", "atoms_like_it_with_itself": 1, "bond_lengths_ang": {"O": [1.67, 1.76, 1.79], "species F": [1.75]}, "height_over_the_clean_face's_outermost_heavy_atom_ang": -0.2, "binding_energy_eV": {"r²SCAN": 80.44, "HSE06": 80.44, "PBEsol": 80.22}, "shifts": [{"from": "the substrate's own line", "eV": {"r²SCAN": 0.42, "HSE06": 0.48, "PBEsol": 0.44}, "initial-state_part_in_r²SCAN_eV": 0.04, "final-state_part_in_r²SCAN_eV": 0.38}], "in_r²SCAN": {"bader_charge_without_and_with_the_hole_e": [2.49, 2.99], "correction_for_the_hole's_images_already_included_eV": 2.84}}, {"line": "Al 2p3/2", "atom": "Al6", "which_is": "surface Al bonded to 5 O, and to F of the species", "atoms_like_it_with_itself": 1, "bond_lengths_ang": {"O": [1.79, 1.87, 1.88, 1.88, 1.96], "species F": [1.96]}, "height_over_the_clean_face's_outermost_heavy_atom_ang": -0.9, "binding_energy_eV": {"r²SCAN": 80.35, "HSE06": 80.32, "PBEsol": 80.07}, "shifts": [{"from": "the substrate's own line", "eV": {"r²SCAN": 0.34, "HSE06": 0.36, "PBEsol": 0.3}, "initial-state_part_in_r²SCAN_eV": 0.19, "final-state_part_in_r²SCAN_eV": 0.15}], "in_r²SCAN": {"bader_charge_without_and_with_the_hole_e": [2.52, 3.02], "correction_for_the_hole's_images_already_included_eV": 2.75}}], "agreement_of_the_functionals": {"shifts_whose_sign_they_agree_on": 5, "shifts_whose_sign_they_disagree_on": 0, "their_mean_span": "0.07 eV, or 7% of the shifts' mean size"}, "clean_face's_top_atoms'_binding_energies_in_r²SCAN_eV": ["O bonded to 3 Al, 0.7 Å deep: 536.45", "O bonded to 3 Al, 1.3 Å deep: 537.56", "Al bonded to 4 O, 1.8 Å deep: 80.06", "O bonded to 2 Al, 1.2 Å deep: 535.84", "O bonded to 2 Al, 0.9 Å deep: 536.95", "Al bonded to 5 O, 0.9 Å deep: 79.80", "Al bonded to 5 O, 2.2 Å deep: 80.39", "Al bonded to 3 O, 0.5 Å deep: 79.98"], "structure": {"about": "In Å, with z along the outward normal. The atoms with lines are numbered, and the rest of the species and the slab's nearest atoms follow.", "cell_ang": [[10.363, 0.0, 0.0], [-0.074, 10.699, 0.0], [0.0, 0.0, 24.0]], "atoms": ["W1 0.00 0.00 0.00", "F2 2.16 0.00 -0.39", "F3 0.34 1.82 -0.07", "O4 0.33 0.15 -1.89", "Al5 2.10 0.27 -2.12", "Al6 -0.92 -1.01 -2.85", "F -1.54 0.44 0.87", "F 0.47 -1.77 0.21", "F -1.47 -0.95 -0.98", "F 0.78 0.13 1.66", "O 3.02 1.57 -2.63", "O 2.57 -1.07 -3.16", "O 0.19 -2.40 -2.62", "O -2.06 0.43 -3.17", "O 0.00 -0.77 -4.48", "O -2.47 -2.02 -3.18", "Al -3.41 -0.58 -3.67", "Al 1.37 -1.97 -4.12", "Al 4.24 -1.26 -3.65", "Al -1.59 1.68 -4.22", "Al 4.57 1.74 -3.32", "Al -2.60 -3.40 -4.24", "Al 0.23 -4.01 -3.17", "O 0.04 2.39 -4.24", "O -0.92 -3.85 -4.63", "O -4.99 0.07 -3.14", "O 1.96 0.70 -5.53", "O -3.32 -0.68 -5.39"]}, "run_times": ["the ground state of a slab in VASP, in PBEsol and then r²SCAN and then HSE06, with its answer to a field (106 atoms): 941 s on 16 vCPUs (AMD EPYC).", "a core hole of a slab in VASP, in PBEsol and then r²SCAN and then HSE06, 6 runs (106 atoms): 549 to 892 s each on 16 vCPUs (AMD EPYC, Intel Xeon)."]}